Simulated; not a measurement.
{"material": "amorphous SiO₂/largely crystalline HfO₂ with an oxide layer of 75% Ti and 25% Ho", "family": "dipole layers between amorphous silica and largely crystalline hafnia", "design": {"dopant": "Ho", "codopant": "Ti", "share": 75}, "added_cations_1e14_per_cm2": {"Ho": 1.81, "Ti": 5.44}, "method": "Learned potentials made this structure. NEP89 quenched the two films, and PET-MAD relaxed them, and then, with every mass set to 25 u, melted the middle of the stack at 5000 K, held it at 3200 K for 4.5 ps, cooled it to 1400 K in 9 ps and then to 100 K, and relaxed it. r²SCAN in our DFT code at 500 eV (PAW, Γ point, dipole correction) then relaxed it for up to 12 steps, towards 0.12 eV/Å. Atoms tagged 0 stayed where the potentials put them, and those tagged 2 moved as one body. The undoped stacks' and crystalline oxides' values were calculated beforehand in our DFT code, with the same PAW files. A threshold shift is the vacuum step of a blank, which is the same stack with a layer of HfO₂, less this stack's. The learned potential is poor for open 4f shells, so it melted Y in place of Ho, and only the DFT relaxation tells the two apart. There Ho is trivalent, with its 4f electrons held in the core, so their levels are left out of the gap.", "check_against_measurements": "This method missed its check: for six elements, differences between mean shifts were 0.32 V off, where 0.25 was allowed and predicting no change gives 0.44. That supports a large change's direction, and not its size. The other quantities are unchecked. No measured shift was compared for Ho. Measured with Ti alone, in other stacks: about +0.25 V for 1 nm of its oxide (Maeng et al., Applied Physics Letters 96, 082905, 2010).", "limits": "There is no silicon channel, gate metal or fixed charge, and the layer was put at the interface by hand. The potentials have no explicit long-range electrostatics. PET-MAD's energies favour large dipoles more than r²SCAN's do, so it probably exaggerates differences between layers. The slab's free faces can set its gap. The melt's height is fixed by an assumed volume for each oxide, which the added thickness mostly repeats.", "note": "This is one small glass. Its step scatters from glass to glass by 0.6 to 1.2 V, depending on the layer, so only the mean of many is a prediction. A state's shares are as our DFT code divides it among the atoms, and another division would give other shares.", "caution": "Some of these results are doubtful; see the notes after them.", "zero_of_the_shifts": "The blank only adds HfO₂ to HfO₂, which should shift nothing, yet its vacuum step lies 0.26 ± 0.05 V from that of the stack with no layer, for an unknown cause. So the zero of these shifts is unsure by about that much, and those from the blank were mostly more negative than the measured ones. This layer's mean shift is negative from the blank and positive from the stack with no layer, so the calculation doesn't show which way it moves a threshold.", "threshold_shift_of_all_cells_V": {"mean": -0.212, "standard_error": 0.063, "cells": 127, "mean_from_the_stack_with_no_layer": 0.057}, "r2SCAN": {"vacuum_step_hafnia_less_silica_eV": -1.822, "slab_gap_eV": 3.007, "highest_filled_state_shares": {"O": 0.95, "Si": 0.03, "Hf": 0.0, "Ti": 0.01, "Ho": 0.01}, "lowest_empty_state_shares": {"O": 0.2, "Si": 0.0, "Hf": 0.04, "Ti": 0.77, "Ho": 0.0}, "threshold_shift_V": 0.142, "largest_force_left_eV_per_angstrom": 0.404, "dopants": {"Ho": {"effective_coordination_number": 5.31, "oxygen_bond_angstrom": 2.237, "share_of_its_oxygens_on_Si": 0.4, "share_of_its_oxygens_on_Hf": 0.4}, "Ti": {"effective_coordination_number": 4.32, "oxygen_bond_angstrom": 1.875, "share_of_its_oxygens_on_Si": 0.23, "share_of_its_oxygens_on_Hf": 0.65}}, "Si_O_Si_bridges": 44, "oxygens_on_one_Si": 8, "O_O_bonds": 0}, "structure_from_the_learned_potentials": {"cell_angstrom": [10.5, 10.5, 29.0], "elements": "O O Si O O Si O Si Si O O O Si O O O O O O O O O O Si O O O O O Si Si O Si Si O O O O Si O O O O Si Si O Si Si Si O O Si Si O Si O O O Si O O O Si O Si O O Si O O O Si O O Hf O O O Hf O Hf O O O O O O Hf O O Hf O O O O O Hf O Hf O Hf O Hf O Hf Hf O Hf Hf Hf O Hf O O Hf O O Hf O Hf O Hf O O O O O O O O Hf Hf O Hf O O O O Hf O Hf O O O Ti Ho Ti Ti O Ti O Ti O O O O Ho O O Ti O O O O O O O", "tags": "10111001000001111011110001100110010111100010001010000010110100100001101012122121121112211211112112221122221222212121212211221221111211122221121211111111111111111111111", "positions_angstrom": [[6.75, 7.945, 11.574], [4.267, 9.809, 8.768], [2.33, 1.469, 11.68], [10.082, 3.21, 13.524], [0.832, 2.106, 11.492], [1.011, 0.326, 6.72], [6.202, 9.382, 6.847], [7.807, 0.333, 12.025], [4.406, 6.244, 7.189], [1.91, 1.123, 5.619], [3.037, 5.492, 7.58], [6.726, 3.792, 5.159], [10.164, 8.204, 6.608], [1.174, 6.526, 9.891], [8.69, 0.326, 13.403], [2.19, 0.028, 12.483], [9.137, 3.783, 11.073], [7.624, 4.59, 7.578], [2.169, 9.094, 10.307], [6.277, 10.405, 12.277], [3.35, 2.255, 12.615], [2.856, 1.091, 10.165], [8.337, 10.475, 7.838], [10.288, 6.881, 9.149], [7.386, 8.302, 8.886], [2.064, 4.118, 9.409], [8.445, 9.782, 10.93], [5.408, 3.419, 7.441], [9.9, 5.67, 8.143], [2.674, 9.116, 11.854], [5.686, 8.908, 12.446], [10.489, 1.35, 7.426], [3.357, 1.663, 6.146], [1.813, 5.224, 10.6], [8.288, 2.269, 6.506], [0.813, 4.696, 11.735], [3.006, 5.676, 11.66], [1.362, 6.208, 14.153], [7.92, 8.296, 10.445], [9.252, 4.658, 5.656], [2.946, 2.609, 7.426], [0.332, 9.541, 5.994], [7.886, 3.784, 15.613], [2.288, 4.052, 7.755], [7.985, 3.82, 6.187], [8.599, 2.178, 9.142], [7.964, 2.935, 10.394], [4.647, 9.438, 7.226], [2.781, 10.22, 9.299], [0.233, 6.815, 5.972], [1.908, 10.267, 7.944], [6.268, 4.406, 8.43], [8.918, 1.454, 7.744], [4.84, 5.424, 5.823], [1.198, 7.868, 14.264], [10.433, 8.205, 8.222], [4.128, 6.335, 13.994], [6.672, 3.819, 9.887], [7.622, 9.087, 7.501], [9.16, 7.223, 10.312], [4.16, 0.255, 6.373], [5.475, 5.844, 8.398], [10.432, 3.378, 11.989], [4.175, 7.852, 6.979], [10.364, 5.351, 6.611], [8.543, 8.26, 6.448], [1.026, 4.237, 6.754], [2.828, 5.698, 13.29], [4.248, 8.813, 11.725], [4.233, 2.712, 5.229], [7.589, 1.83, 11.487], [5.255, 3.833, 5.844], [4.198, 0.644, 16.165], [6.655, 0.695, 23.78], [6.974, 2.353, 19.741], [6.658, 4.194, 23.79], [1.404, 0.693, 23.781], [8.327, 9.447, 18.205], [2.699, 9.435, 23.412], [8.211, 2.426, 17.905], [6.676, 5.962, 19.626], [9.425, 2.442, 22.021], [7.942, 5.469, 17.889], [3.161, 2.53, 18.188], [2.809, 0.688, 19.876], [9.096, 7.694, 23.833], [6.703, 5.941, 21.829], [4.905, 5.854, 15.76], [5.456, 4.127, 20.174], [6.7, 9.444, 21.823], [1.498, 5.962, 19.786], [0.315, 0.663, 20.095], [8.027, 7.486, 19.678], [8.023, 4.137, 19.968], [6.704, 2.451, 21.827], [2.543, 7.432, 18.955], [9.488, 4.126, 18.574], [1.452, 5.939, 21.829], [2.702, 2.438, 23.414], [6.656, 7.696, 23.782], [6.826, 9.39, 19.618], [10.256, 8.528, 14.184], [7.951, 9.441, 23.407], [4.172, 9.437, 22.021], [0.038, 0.692, 22.307], [7.952, 2.44, 23.411], [5.774, 9.868, 17.937], [7.952, 5.941, 23.414], [2.7, 5.936, 23.416], [0.037, 7.691, 22.308], [3.845, 7.688, 23.839], [4.222, 0.72, 18.309], [3.85, 4.187, 23.841], [8.088, 0.701, 19.894], [5.286, 7.689, 22.311], [0.348, 7.768, 20.224], [4.174, 5.939, 22.028], [9.517, 0.614, 18.376], [1.403, 7.688, 23.784], [0.04, 4.192, 22.311], [2.79, 5.741, 16.63], [1.695, 9.447, 19.664], [9.096, 0.689, 23.832], [9.423, 9.443, 22.015], [5.594, 7.675, 20.142], [3.844, 0.683, 23.834], [1.454, 2.448, 21.827], [2.985, 9.592, 17.982], [0.306, 4.1, 20.2], [5.517, 0.702, 20.12], [5.712, 9.745, 15.8], [5.291, 4.191, 22.315], [4.618, 7.873, 16.484], [1.681, 2.424, 19.661], [6.644, 1.228, 15.593], [4.176, 2.441, 22.027], [1.45, 9.44, 21.825], [9.099, 4.19, 23.834], [5.285, 0.689, 22.309], [5.221, 5.5, 18.033], [9.552, 7.804, 18.374], [1.407, 4.191, 23.789], [6.792, 6.25, 15.452], [9.424, 5.942, 22.025], [8.38, 5.75, 16.134], [3.507, 2.326, 14.753], [6.617, 2.76, 16.394], [2.949, 7.929, 17.12], [9.303, 7.274, 16.47], [4.347, 4.018, 18.669], [2.68, 4.299, 14.113], [1.532, 4.75, 15.657], [5.047, 3.742, 15.778], [0.217, 2.446, 18.23], [0.03, 5.916, 18.475], [0.328, 9.422, 18.21], [9.797, 2.593, 15.458], [1.894, 8.275, 15.674], [1.606, 2.958, 15.813], [9.1, 9.805, 14.89], [9.701, 0.494, 16.201], [10.187, 4.678, 16.255], [2.815, 4.4, 19.69], [2.033, 8.055, 12.876], [5.417, 8.847, 14.037], [7.613, 9.191, 15.513], [5.638, 2.517, 18.166]]}, "structure_after_r2SCAN": {"cell_angstrom": [10.5, 10.5, 29.0], "elements": "O O Si O O Si O Si Si O O O Si O O O O O O O O O O Si O O O O O Si Si O Si Si O O O O Si O O O O Si Si O Si Si Si O O Si Si O Si O O O Si O O O Si O Si O O Si O O O Si O O Hf O O O Hf O Hf O O O O O O Hf O O Hf O O O O O Hf O Hf O Hf O Hf O Hf Hf O Hf Hf Hf O Hf O O Hf O O Hf O Hf O Hf O O O O O O O O Hf Hf O Hf O O O O Hf O Hf O O O Ti Ho Ti Ti O Ti O Ti O O O O Ho O O Ti O O O O O O O", "tags": "10111001000001111011110001100110010111100010001010000010110100100001101012122121121112211211112112221122221222212121212211221221111211122221121211111111111111111111111", "positions_angstrom": [[6.653, 7.72, 11.404], [4.267, 9.809, 8.768], [2.303, 1.253, 11.721], [10.282, 3.455, 13.666], [0.887, 2.089, 11.72], [1.011, 0.326, 6.72], [6.202, 9.382, 6.847], [7.735, 0.156, 12.036], [4.406, 6.244, 7.189], [1.91, 1.123, 5.619], [3.037, 5.492, 7.58], [6.726, 3.792, 5.159], [10.164, 8.204, 6.608], [1.207, 6.511, 9.83], [8.786, 0.33, 13.312], [1.948, -0.225, 12.402], [8.89, 3.326, 11.448], [7.624, 4.59, 7.578], [2.137, 8.964, 10.186], [6.375, 10.013, 12.61], [3.531, 1.715, 12.615], [2.734, 1.0, 10.172], [8.337, 10.475, 7.838], [10.288, 6.881, 9.149], [7.386, 8.302, 8.886], [1.942, 4.004, 9.338], [8.418, 9.591, 11.006], [5.408, 3.419, 7.441], [9.9, 5.67, 8.143], [2.615, 8.944, 11.734], [5.609, 8.594, 12.344], [10.489, 1.35, 7.426], [3.357, 1.663, 6.146], [1.674, 5.113, 10.477], [8.288, 2.269, 6.506], [0.461, 4.684, 11.425], [2.917, 5.222, 11.52], [1.375, 5.756, 13.827], [7.891, 8.159, 10.416], [9.252, 4.658, 5.656], [2.946, 2.609, 7.426], [0.332, 9.541, 5.994], [7.753, 2.973, 15.161], [2.288, 4.052, 7.755], [7.985, 3.82, 6.187], [8.599, 2.178, 9.142], [7.81, 2.726, 10.422], [4.647, 9.438, 7.226], [2.764, 10.156, 9.28], [0.233, 6.815, 5.972], [1.908, 10.267, 7.944], [6.268, 4.406, 8.43], [8.918, 1.454, 7.744], [4.84, 5.424, 5.823], [1.204, 7.397, 13.957], [10.433, 8.205, 8.222], [4.156, 5.617, 13.787], [6.65, 3.762, 9.882], [7.622, 9.087, 7.501], [9.149, 7.124, 10.304], [4.16, 0.255, 6.373], [5.475, 5.844, 8.398], [10.391, 3.337, 12.062], [4.175, 7.852, 6.979], [10.364, 5.351, 6.611], [8.543, 8.26, 6.448], [1.026, 4.237, 6.754], [2.803, 5.116, 13.132], [4.223, 8.896, 11.571], [4.233, 2.712, 5.229], [7.217, 1.478, 11.262], [5.255, 3.833, 5.844], [4.142, -0.13, 15.855], [6.56, -0.15, 23.407], [6.884, 1.54, 19.389], [6.563, 3.35, 23.417], [1.309, -0.152, 23.408], [8.237, 8.627, 17.816], [2.604, 8.591, 23.039], [8.107, 1.639, 17.522], [6.58, 5.136, 19.263], [9.33, 1.598, 21.648], [7.786, 4.644, 17.51], [3.06, 1.684, 17.786], [2.71, -0.111, 19.553], [9.002, 6.85, 23.46], [6.608, 5.097, 21.455], [4.87, 5.114, 15.544], [5.339, 3.282, 19.803], [6.605, 8.6, 21.45], [1.405, 5.144, 19.417], [0.22, -0.181, 19.739], [7.927, 6.66, 19.279], [7.91, 3.325, 19.6], [6.609, 1.607, 21.453], [2.445, 6.63, 18.634], [9.416, 3.306, 18.19], [1.357, 5.094, 21.455], [2.607, 1.594, 23.041], [6.561, 6.851, 23.409], [6.756, 8.549, 19.257], [10.244, 8.04, 13.816], [7.856, 8.597, 23.034], [4.077, 8.593, 21.648], [-0.057, -0.152, 21.934], [7.857, 1.596, 23.038], [5.696, 9.04, 17.601], [7.857, 5.097, 23.04], [2.606, 5.092, 23.043], [-0.058, 6.847, 21.934], [3.75, 6.844, 23.466], [4.13, -0.114, 18.008], [3.755, 3.342, 23.467], [8.002, -0.11, 19.518], [5.191, 6.844, 21.938], [0.24, 6.954, 19.856], [4.079, 5.095, 21.655], [9.443, -0.212, 18.03], [1.309, 6.844, 23.41], [-0.054, 3.348, 21.938], [2.496, 5.064, 16.263], [1.601, 8.625, 19.306], [9.001, -0.155, 23.459], [9.328, 8.598, 21.642], [5.506, 6.849, 19.784], [3.749, -0.161, 23.461], [1.359, 1.604, 21.454], [2.927, 8.774, 17.698], [0.226, 3.268, 19.832], [5.431, -0.138, 19.77], [5.662, 9.02, 15.517], [5.196, 3.347, 21.942], [4.537, 7.074, 16.227], [1.588, 1.604, 19.292], [6.609, 0.447, 15.357], [4.082, 1.597, 21.654], [1.355, 8.595, 21.452], [9.005, 3.345, 23.461], [5.191, -0.155, 21.936], [5.081, 4.735, 17.731], [9.467, 6.992, 17.988], [1.312, 3.347, 23.416], [6.714, 5.473, 15.109], [9.329, 5.097, 21.651], [8.292, 4.92, 15.776], [3.398, 1.674, 14.717], [6.58, 1.983, 16.12], [2.84, 7.108, 16.787], [9.271, 6.411, 16.076], [4.251, 3.181, 18.276], [2.519, 3.681, 13.838], [1.223, 4.035, 15.221], [4.925, 3.004, 15.636], [0.119, 1.598, 17.896], [-0.097, 5.119, 18.169], [0.242, 8.601, 17.833], [9.646, 1.842, 15.017], [1.847, 7.752, 15.392], [1.403, 2.244, 15.455], [9.048, 9.267, 14.5], [9.655, -0.222, 15.884], [9.952, 3.743, 16.174], [2.712, 3.567, 19.276], [2.114, 7.746, 12.665], [5.188, 8.123, 13.811], [7.583, 8.513, 14.984], [5.545, 1.685, 17.842]]}, "notes_on_the_results": {"known_limit": "Where our DFT code holds a lanthanide's 4f shell in the core, it uses pslibrary's PAW files with an added f projector. That projector was set by agreement with VASP, so a repeat in VASP isn't wholly independent. "}, "run_times": ["melt and quench of 2 cells with the learned potential PET-MAD, 64 runs (167 atoms): 1,998 to 6,622 s each on 4 vCPUs (AMD EPYC, Intel Xeon).", "r²SCAN relaxation in our DFT code, 128 runs (167 atoms): 124 to 1,223 s each on 16 vCPUs (AMD EPYC, Intel Xeon).", "HSE06 single point in our DFT code, 4 runs (167 atoms): 518 to 1,206 s each on 16 vCPUs (AMD EPYC, Intel Xeon)."]}